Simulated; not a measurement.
{"formula": "RbNd2CuSeS3", "space_group": "Cmcm", "property": "effective masses", "method": {"name": "r²SCAN+rVV10 without spin–orbit coupling or phonons, as the bare bands' conductivity masses, averaged over each edge's carriers at 300 K", "program": "Our DFT code and BoltzTraP2 26.3.1"}, "notes": ["A carrier's mass is the harmonic mean over directions.", "The distance to the next band is the least at one k-point, among the states within 0.1 eV of the edge.", "Real 4f levels, which are left out, can lie within the gap, and then take the place of a band edge.", "Coordinates of k are in the reciprocal axes of the conventional cell.", "The remaining notes are on the crystal's structure and ground state.", "Nd is calculated as trivalent, with its 4f electrons held in the core, so their moment and levels are left out. Its PAW file is pslibrary's, regenerated with an added f projector that was set by agreement with VASP.", "r²SCAN+rVV10 puts Cu's and Ag's filled d levels too high, so such a compound's gap is typically 0.6 to 1.1 eV too narrow, and can close."], "caution": "Some of these results are doubtful; see the notes after them.", "structure": {"cell": {"a": 4.104, "b": 14.148, "c": 14.092}, "sites": [["Rb", "4c", 0, 0.1151, 0.25], ["Nd", "8f", 0, 0.3658, 0.0576], ["Cu", "4c", 0, 0.8342, 0.25], ["Se", "4c", 0, 0.4329, 0.25], ["S", "4a", 0, 0, 0], ["S", "8f", 0, 0.2585, 0.6133]], "relaxed_in": "r²SCAN+rVV10", "starting_structure": "a calculated one from the Open Quantum Materials Database"}, "values": {"electron_mass_mₑ": 0.67, "electron_masses_by_direction_mₑ": {"along a": 0.32, "along b": 0.99, "along c": 2.7}, "electron_density_of_states_mass_mₑ": 0.95, "effective_density_of_conduction_states_at_300_K_per_cm3": 2.3e+19, "conduction_bottom_at": "zone-boundary point k = (0, 1, 0)", "distance_to_the_next_conduction_band_eV": 0.0, "hole_mass_mₑ": 0.88, "hole_masses_by_direction_mₑ": {"along a": 0.4, "along c": 1.4, "along b": 5.4}, "hole_density_of_states_mass_mₑ": 1.2, "effective_density_of_valence_states_at_300_K_per_cm3": 3.3e+19, "valence_top_at": "Γ", "distance_to_the_next_valence_band_eV": 0.12}, "ground_state": {"method": "r²SCAN+rVV10", "program": "our DFT code", "energy_above_hull_meV_per_atom": 3, "magnetic_order_without_4f_moments": "none"}, "notes_on_the_results": {"notes": ["The gap of these bands, 0.89 eV, is well under HSE06's, 1.56, so their edges may be other states than the real ones, or have other shapes."], "on_the_method": {"known_error": "These bands' gap is far from HSE06's, which our tests don't cover, and a light band's mass can then be off by a factor of two or more."}}, "run_times": {"this_property": ["Our DFT code, r²SCAN+rVV10 single point with band energies, 6 runs (16 atoms, 80 k-points): from 14 s (bands at 40 k-points) to 43 s (bands at 320 k-points) on 16 vCPUs (Intel Xeon), summing to 2.7 min.", "BoltzTraP2, band interpolation and Boltzmann transport (16 atoms, 6 bands, 473 irreducible k-points): 23 s on 4 vCPUs (AMD EPYC).", "Together these used 45 vCPU-minutes."]}}